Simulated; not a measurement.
{"formula": "AgBiVO5", "space_group": "C2/c", "property": "relaxed structure and formation energy", "method": {"name": "r²SCAN", "program": "dft", "known_error": "On oxides and halides in our tests, it missed measured formation enthalpies by 0.07 eV per atom and volumes by 1% on average. Its competing phases and elements may have used any of our builds. Put on one zero, their energies agreed within 0.13 meV per atom in nine of ten, but about one magnetic run in fifty ended in another state."}, "notes": ["A learned potential took the relaxation's first steps, and DFT finished it. No distortion of lower symmetry was looked for, except any that an order of spins or orbitals brings, so the crystal may be unstable against one.", "The values with spin–orbit coupling rest on a further run, with no atom moved. All the others leave it out. In our tests on four compounds of Pb, formation energies lay 0.12 eV per atom below measured enthalpies on average without the coupling, and 0.03 below with it.", "The hull is built from a list of measured and predicted phases of these elements, in the same method. Most of those were relaxed by a learned potential and then loosely by DFT, which in a few left the potential's cell as it was.", "In our tests the cohesive energies of 22 transition metals missed by 0.4 eV per atom on average, and a compound carries its elements' errors in proportion.", "Without spin–orbit coupling, which lowers free atoms of Tl, Pb, Bi and Po, the cohesive energy is too high.", "A label such as O1 counts that element's sites, in the structure's order.", "The formation energy is relative to fcc Ag, rhombohedral Bi, bcc V and O₂ molecules.", "Our list of phases has no other structure of this formula, so none was compared.", "r²SCAN puts Cu's and Ag's filled d levels too high, so such a compound's gap is typically 0.8 to 1.5 eV too narrow, and can close."], "caution": "Some of these results are doubtful; see the notes after them.", "values": {"formation_energy_eV_per_atom": -1.538, "energy_above_hull_meV_per_atom": 88, "cohesive_energy_eV_per_atom": 4.54, "band_gap_eV": 0.0, "states_at_fermi_level_per_eV_per_atom": 0.06, "unenhanced_sommerfeld_coefficient_mJ_per_K2_per_mol_of_atoms": 0.14, "density_g_per_cm3": 6.18, "volume_Å3_per_atom": 15.04, "magnetic_order": "none", "formation_energy_with_spin_orbit_eV_per_atom": -1.473, "band_gap_with_spin_orbit_eV": 0.0, "states_at_fermi_level_with_spin_orbit_per_eV_per_atom": 0.06, "dimensions_of_bonding": 3, "is_polar": false, "nearest_neighbours_Å": {"V–O": 1.71, "Bi–O": 2.12, "Ag–O": 2.23}, "neighbours": {"Ag": "7 O (1 at 2.23 and 6 at 2.51 to 3.00 Å) [2 more O at 3.56 Å]", "Bi": "6 O (2 at 2.12 and 4 at 2.25 Å) [BiO₆ octahedron]", "V": "4 O (2 at 1.71 and 2 at 1.72 Å) [VO₄ tetrahedron]", "O1": "2 Bi at 2.12 Å and 1 Ag at 2.23 Å", "O2": "1 V at 1.71 Å, 1 Bi at 2.25 Å (V–O–Bi 129°) and 2 Ag at 2.72 and 3.00 Å", "O3": "1 V at 1.72 Å, 1 Bi at 2.25 Å and 1 Ag at 2.51 Å"}, "shortest_distances_of_other_pairs_Å": {"Ag–V": 3.08, "Bi–V": 3.59, "Ag–Bi": 3.61, "Bi–Bi": 3.93}, "lowest_mixture_of_other_formulas": [{"formula": "BiVO4", "space_group": "I4_1/a", "share_of_atoms": 0.75, "formation_energy_eV_per_atom": -2.116, "structure_is_from": "the Materials Project"}, {"formula": "AgO", "space_group": "P2_1/c", "share_of_atoms": 0.25, "formation_energy_eV_per_atom": -0.156, "structure_is_from": "the Materials Project"}], "energy_above_that_mixture_meV_per_atom": 88}, "structure": {"cell": {"a": 7.368, "b": 9.109, "c": 7.863, "beta": 114.2}, "sites": [["Ag", "4e", 0, 0.3321, 0.25], ["Bi", "4a", 0, 0, 0], ["V", "4e", 0, 0.6707, 0.25], ["O", "4e", 0, 0.0872, 0.25], ["O", "8f", 0.1045, 0.2198, 0.6369], ["O", "8f", 0.1781, 0.4392, 0.9107]], "relaxed_in": "r²SCAN", "before_relaxation": {"source": "a calculated one from the Alexandria database", "space_group": "C2/c", "cell": {"a": 8.093, "b": 9.111, "c": 8.139, "beta": 116.84}, "sites": [["Ag", "4e", 0, 0.322, 0.25], ["Bi", "4a", 0, 0, 0], ["V", "4e", 0, 0.6536, 0.25], ["O", "4e", 0, 0.0802, 0.25], ["O", "8f", 0.0479, 0.2372, 0.6012], ["O", "8f", 0.189, 0.4623, 0.8777]]}}, "notes_on_the_results": {"notes": ["The states at the Fermi level are averaged over about 0.1 eV. Its bands overlap so little that this average may be what gives it most of them, so they and the Sommerfeld coefficient are only rough.", "The crystal's relaxation moved far from the starting structure.", "Through its 7 O, Ag shares edges with 2 Ag, 4 Bi and 1 V, and corners with 4 V. Through its 6 O, Bi shares edges with 4 Ag, and corners with 2 Bi (Bi–O–Bi 136°) and 4 V. Through its 4 O, V shares an edge with 1 Ag, and corners with 4 Ag and 4 Bi.", "No lower state came from starting with parallel or opposed spins.", "It has no gap, as the valence and conduction bands overlap, by at least 0.11 eV.", "With spin–orbit coupling it has no gap, as the valence and conduction bands overlap by at least 0.10 eV. Without it there is none, as they overlap by at least 0.11 eV. The two overlaps come from different k-points, so a change in them needn't all be the coupling's."]}, "run_times": {"relaxation_and_ground_state": ["The learned potential PET-OMat, first guess at the structure, which DFT may not use (16 atoms): 11 s on 4 vCPUs (Intel Xeon).", "r²SCAN single point, 3 runs (16 atoms): from 15 s (100 k-points, light settings) to 17 s (36 k-points, spin-polarised) on 4 vCPUs (AMD EPYC), summing to 47 s.", "r²SCAN single point, 8 runs: from 8 s to 24 s (both of those: 16 atoms, 100 k-points, spin-polarised, light settings) on 16 vCPUs, summing to 1.7 min.", "r²SCAN relaxation, 3 runs (16 atoms): from 11 s (100 k-points, 5 steps) to 43 s (144 k-points, 9 steps) on 16 vCPUs, summing to 69 s.", "r²SCAN single point with band energies, 3 runs (16 atoms, 180 k-points): from 7 s (bands at 15 k-points) to 20 s (bands at 298 k-points) on 16 vCPUs (AMD EPYC), summing to 36 s.", "r²SCAN single point with density of states (16 atoms, 100 k-points, 800-point k-mesh for the density of states): 27 s on 16 vCPUs (Intel Xeon).", "r²SCAN+SOC single point with density of states (16 atoms, 100 k-points, 800-point k-mesh for the density of states): 52 s on 16 vCPUs (AMD EPYC).", "r²SCAN+SOC single point with band energies (16 atoms, 100 k-points, bands at 11 k-points): 28 s on 16 vCPUs (Intel Xeon).", "Together these used 87 vCPU-minutes."]}}